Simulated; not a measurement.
{"material": "amorphous Ge₃₈Se₅₄S₈", "family": "infrared chalcogenide glasses", "design": {"base": "Se", "second": "S", "second_percent": 8, "third": "Ge", "third_percent": 38, "fourth": null, "fourth_percent": 0}, "nominal_atomic_percent": {"Ge": 38.0, "S": 8.0, "Se": 54.0}, "method": "One cell of this glass, which learned potentials quenched from the melt and DFT then relaxed. One cell's values scatter about the glass's. The melts were cooled under a load, which was chosen to bring six trial glasses near their measured densities. So fast a quench leaves more disorder than a real glass has, and the composition may really crystallise or unmix. VASP then calculated the cells in r²SCAN+rVV10 at one k-point, without spin. A cell counts as relaxed if no force is over 0.15 eV/Å. A learned potential proposes how the ions follow a strain or a field, and directions in which it slides are pinned. That can leave one cell's modulus a fifth too high. The moduli are Voigt's averages, an upper bound. Neighbours are counted within 0.4 Å of the sum of their covalent radii but not across four-membered rings, and their means are over the atoms. The mean bond length averages each kind of bond's median. The formation energy is from the elements' crystals and molecules, whose runs had their own cutoff and k-meshes, with no correction. The electrons' responses are plain r²SCAN's. The spectrum is of independent electrons on a finer mesh, with the empty bands raised by HSE06's shift. Tauc's line is fitted where α is 100,000 to 400,000 per cm. The index is at 1550 nm, from that spectrum alone. The index leaves out the defects' absorption, below the Tauc gap or under 0.25 eV in r²SCAN. A nearly gapless cell's index can be a fifth from the others'.", "check_against_measurements": {"summary": "Against measurements on chalcogenide films and glasses, this method's mean error, and its root-mean-square error in a change, were: density 3% low and 4% (32 cases, and 1 with no value); Young's modulus 14% low and 20% (32 cases); index 7% high and 11% (18 cases); dielectric constant κ 4% high and 24% (8 cases, and 2 with no value); Tauc gap 22% low and 29% (27 cases). Over amorphous materials of all sorts, they were 1% high and 2% for 50 bond lengths, and 1% high and 13% for 53 coordination numbers. Between like materials the Tauc gap did no better than predicting no change. There were too few cases to judge dielectric constant κ. No formation energy or thermal conductivity was compared.", "properties": {"density": {"bar": "met", "least_change_taken_as_resolved": "10%"}, "Young's modulus": {"bar": "missed, with an error in a change of 20%, against a bar of 13% and 44% for predicting no change", "least_change_taken_as_resolved": "22%"}, "refractive index": {"bar": "missed, with an error in a change of 11%, against a bar of 3.5% and 22% for predicting no change", "least_change_taken_as_resolved": "13%"}, "mean bond length": {"bar": "missed, with an error in a change of 2.7% among films, against a bar of 2% and 22% for predicting no change", "least_change_taken_as_resolved": "4%"}, "mean coordination number": {"bar": "missed, with an error in a change of 13% (15% among films), against a bar of 10% and 69% for predicting no change", "least_change_taken_as_resolved": "17%"}}, "failed": {"Tauc gap, between like materials": "an error in a change of 29%, against a bar of 9% and 24% for predicting no change"}}, "atoms_in_the_cell": {"Ge": 38, "S": 8, "Se": 54}, "density_g_per_cm3": 4.167, "youngs_modulus_gpa": 20.469, "mean_coordination": 2.7, "mean_bond_length_angstrom": 2.384, "formation_energy_ev_per_atom": -0.187, "static_dielectric_constant": 11.082, "refractive_index": 2.652, "tauc_gap_ev": 1.381, "bulk_modulus_gpa": 14.991, "shear_modulus_gpa": 8.043, "electronic_dielectric_constant": 6.794, "hse06_gap_between_levels_at_gamma_ev": 1.361, "failures": [], "structure_from_the_learned_potential": {"cubic_cell_side_angstrom": 14.104, "positions_angstrom": {"Ge": [[12.821, 10.706, 5.853], [2.303, 2.758, 13.733], [3.302, 8.292, 11.747], [1.396, 0.05, 6.712], [4.41, 11.733, 12.112], [11.952, 1.033, 1.856], [12.303, 13.077, 11.211], [13.751, 10.319, 10.518], [9.403, 0.371, 9.575], [4.34, 2.182, 6.958], [13.99, 13.293, 3.548], [6.986, 11.674, 10.633], [6.378, 8.201, 12.667], [7.666, 7.162, 3.7], [13.657, 4.591, 0.879], [4.706, 5.732, 5.783], [1.55, 7.068, 7.088], [8.698, 6.028, 11.222], [10.331, 3.196, 13.143], [7.72, 5.079, 0.645], [11.123, 8.63, 0.177], [9.699, 4.045, 8.981], [0.765, 10.032, 4.341], [11.884, 11.737, 0.42], [4.704, 12.927, 5.914], [5.813, 1.383, 0.201], [6.193, 10.287, 3.845], [1.406, 5.969, 12.404], [1.208, 3.272, 8.179], [9.862, 11.072, 8.603], [2.969, 7.924, 3.616], [12.846, 4.915, 7.152], [10.949, 6.119, 2.699], [8.964, 12.31, 2.488], [8.61, 1.637, 2.625], [12.048, 8.155, 8.364], [5.551, 13.76, 3.651], [3.042, 13.272, 0.592]], "S": [[1.68, 4.141, 1.313], [4.463, 3.095, 13.51], [12.0, 13.619, 13.349], [14.005, 1.304, 3.078], [4.339, 13.821, 12.785], [0.221, 12.591, 10.578], [3.699, 6.339, 7.64], [6.345, 12.049, 2.365]], "Se": [[6.376, 7.404, 5.672], [1.493, 7.391, 10.501], [13.948, 9.828, 7.948], [3.452, 5.628, 3.781], [2.688, 1.51, 5.334], [8.413, 9.424, 3.658], [0.675, 4.121, 5.998], [9.283, 5.541, 4.264], [0.885, 8.331, 2.626], [1.789, 11.982, 3.224], [11.156, 10.971, 10.682], [12.388, 6.981, 6.194], [0.334, 1.108, 8.531], [13.365, 13.293, 5.885], [13.434, 6.447, 13.525], [2.682, 12.218, 7.021], [8.373, 13.416, 11.417], [10.982, 3.398, 7.117], [5.757, 0.337, 7.431], [13.231, 10.025, 13.808], [12.954, 4.94, 3.108], [12.0, 12.129, 2.81], [7.522, 0.696, 4.519], [5.834, 3.65, 5.85], [7.074, 4.75, 12.452], [10.835, 4.793, 11.098], [6.965, 3.313, 2.051], [2.61, 9.029, 5.712], [4.213, 0.979, 2.187], [6.546, 10.846, 12.888], [6.592, 6.929, 1.565], [8.111, 2.32, 9.233], [1.419, 3.708, 11.732], [7.789, 10.115, 9.123], [9.671, 10.88, 0.354], [10.625, 2.412, 3.459], [3.455, 3.076, 8.958], [4.464, 9.376, 2.459], [8.897, 0.091, 0.888], [10.089, 5.42, 0.423], [11.521, 1.072, 10.364], [2.594, 10.394, 12.723], [10.353, 9.414, 7.044], [12.627, 2.722, 13.915], [8.806, 8.189, 11.998], [1.274, 0.685, 13.899], [8.282, 5.936, 8.872], [13.807, 4.748, 9.332], [11.376, 8.397, 2.675], [3.294, 6.764, 13.581], [9.686, 13.206, 7.595], [6.004, 10.956, 6.116], [4.816, 12.085, 9.832], [5.244, 8.217, 10.465]]}}, "structure_relaxed_by_dft": {"cubic_cell_side_angstrom": 14.262, "positions_angstrom": {"Ge": [[12.919, 10.797, 5.973], [2.267, 2.813, 13.944], [3.4, 8.351, 12.019], [1.289, 0.051, 6.663], [4.551, 11.822, 12.295], [12.041, 1.115, 1.833], [12.191, 13.289, 11.232], [13.744, 10.526, 10.651], [9.472, 0.345, 9.26], [4.264, 2.147, 6.96], [14.077, 13.38, 3.49], [7.033, 11.833, 10.57], [6.582, 8.312, 12.786], [7.729, 7.269, 3.828], [13.875, 4.682, 1.143], [4.769, 5.737, 5.863], [1.578, 6.91, 7.389], [9.1, 5.953, 11.435], [10.526, 3.437, 13.525], [7.885, 5.165, 0.788], [11.198, 8.773, 0.23], [10.273, 3.636, 9.073], [0.754, 10.118, 4.496], [11.963, 11.943, 0.335], [4.632, 13.102, 5.854], [5.873, 1.531, 0.193], [6.142, 10.42, 3.838], [1.436, 6.085, 12.767], [1.208, 3.342, 8.215], [9.998, 11.024, 8.709], [2.961, 7.995, 3.774], [13.049, 5.01, 7.072], [11.068, 6.303, 2.933], [9.013, 12.45, 2.444], [8.63, 1.611, 2.577], [12.455, 8.236, 8.453], [5.582, 13.905, 3.631], [3.127, 13.473, 0.614]], "S": [[1.739, 4.107, 1.488], [4.424, 3.149, 13.636], [11.98, 13.825, 13.42], [14.081, 1.259, 3.064], [4.449, 13.924, 12.952], [0.009, 12.792, 10.706], [3.808, 6.317, 7.753], [6.299, 12.166, 2.346]], "Se": [[6.433, 7.418, 5.811], [1.452, 7.551, 10.892], [14.14, 10.155, 8.037], [3.548, 5.711, 3.839], [2.621, 1.514, 5.304], [8.366, 9.577, 3.769], [0.974, 4.47, 6.087], [9.442, 5.821, 4.584], [0.869, 8.374, 2.797], [1.708, 12.026, 3.158], [11.118, 11.073, 10.878], [12.874, 7.198, 6.222], [0.137, 1.243, 8.359], [13.44, 13.345, 5.83], [13.773, 6.641, 14.084], [2.606, 12.371, 6.923], [8.372, 13.678, 11.169], [11.224, 3.653, 6.705], [5.673, 0.296, 7.428], [13.305, 10.21, 13.89], [13.04, 5.016, 3.342], [12.069, 12.26, 2.727], [7.573, 0.64, 4.5], [5.783, 3.584, 5.84], [7.361, 4.804, 12.752], [11.258, 5.049, 11.846], [7.017, 3.358, 2.117], [2.544, 9.0, 5.896], [4.284, 1.031, 2.171], [6.766, 10.987, 12.863], [6.669, 6.979, 1.69], [8.422, 2.15, 8.267], [1.323, 3.854, 12.006], [7.817, 10.228, 9.1], [9.76, 11.032, 0.326], [10.618, 2.514, 3.343], [3.412, 2.99, 9.014], [4.404, 9.458, 2.539], [8.844, 0.056, 0.827], [10.231, 5.639, 0.733], [11.438, 1.173, 10.374], [2.781, 10.477, 13.028], [10.551, 9.296, 7.245], [12.843, 2.846, 0.03], [8.947, 8.232, 12.013], [1.332, 0.688, 14.048], [8.777, 5.671, 9.139], [13.922, 4.786, 9.335], [11.513, 8.581, 2.752], [3.419, 6.806, 13.852], [10.052, 13.064, 7.546], [5.938, 11.131, 6.081], [4.761, 12.108, 9.968], [5.287, 8.218, 10.663]]}}, "run_times": ["melt and quench on a learned NEP in LAMMPS, and an anneal on PET-MAD-S 1.6, 6 runs (100 atoms): 837 to 1,227 s each on 4 vCPUs (AMD EPYC, Intel Xeon).", "r²SCAN+rVV10 relaxation in VASP, 6 runs (100 atoms): 450 to 1,430 s each on 16 vCPUs (AMD EPYC, Intel Xeon).", "r²SCAN response to a field in VASP, 4 runs (100 atoms): 1,295 to 2,685 s each on 16 vCPUs (AMD EPYC, Intel Xeon).", "r²SCAN+rVV10 force constants in VASP, 4 runs (100 atoms): 472 to 784 s each on 16 vCPUs (AMD EPYC).", "r²SCAN+rVV10 elastic constants in VASP, 6 runs (100 atoms): 725 to 1,179 s each on 16 vCPUs (AMD EPYC, Intel Xeon).", "HSE06 levels in VASP, 4 runs (100 atoms): 153 to 198 s each on 16 vCPUs (AMD EPYC, Intel Xeon).", "r²SCAN optical spectrum in VASP, 4 runs (100 atoms): 460 to 906 s each on 16 vCPUs (AMD EPYC, Intel Xeon)."]}